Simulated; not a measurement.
{"formula": "EuCd2", "space_group": "Imma", "property": "Bader charges", "method": {"name": "r²SCAN, with Bader's analysis of the density", "program": "our DFT code", "known_error": "In our tests on over 100 crystals, our DFT code's and VASP's mean charges of an element differed by 0.01 e in the median, and by about 0.3 e at most, in perchlorates, where our DFT code's match a calculation with all the electrons."}, "notes": ["A Bader charge is not an oxidation state: in a salt it's usually smaller, and in an alloy it also counts how the atoms share the space.", "Our own script averages the atoms' charges, and gives any maximum of the density on a bond between two like atoms of a non-metal or metalloid to those atoms.", "Electrons between the atoms, as in an electride, count as an atom's unless the density has a maximum there.", "The remaining notes are on the crystal's structure and ground state.", "r²SCAN puts Eu's filled 4f levels too high, which narrows the gap of a compound of divalent Eu or closes it, and its volume can be 5% too small.", "r²SCAN can choose the wrong magnetic order in a metal."], "caution": "The crystal's structure or ground state is in some doubt; see the notes after the results.", "values": {"mean_charges_e": {"Eu": 1.24, "Cd": -0.62}, "mean_basin_volumes_Å3": {"Eu": 23.4, "Cd": 29.4}}, "structure": {"cell": {"a": 5, "b": 7.787, "c": 8.435}, "sites": [["Eu", "4e", 0, 0.25, 0.0405], ["Cd", "8h", 0, 0.0492, 0.6656]], "relaxed_in": "r²SCAN", "starting_structure": "a calculated one from the Materials Project"}, "ground_state": {"method": "r²SCAN", "program": "our DFT code", "energy_above_hull_meV_per_atom": 0, "magnetic_order": "antiferromagnetic", "kind_of_order_is_decided_in_this_method": false}, "notes_on_the_results": {"notes": ["The remaining notes are on the crystal's structure and ground state.", "The magnetic order is undecided, since the lowest states are too close to rank with confidence."]}, "run_times": {"this_property": ["Our DFT code, r²SCAN single point with Bader charges (6 atoms, 576 k-points, spin-polarised): 42 s on 16 vCPUs (AMD EPYC)."]}}